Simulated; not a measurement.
{"step": "NH3* → NH2* + H*", "face": "C54-TiSi₂(111)", "about": "Part of a network of reactions for the thermal atomic layer deposition of TiSi2 on itself. The slab was cut from the crystal at rev-vdW-DF2's lattice (a = 4.805, b = 8.267, c = 8.541 Å), and is 6.9 Å thick, with its lowest 42% of atoms held and Si outermost. In rev-vdW-DF2 it had the lowest surface energy of 26 endings of 9 low-index faces that aren't polar, each in its smallest cell, at chemical potentials midway between those of the film's equilibria with its two neighbouring solids. In rev-vdW-DF2's tests of this slab with Cl, CO and an adatom, a finer k-mesh than the energies' moved an energy of adsorption by up to 0.01 eV (1.1%), a wider cell (where the site was the same) by 0.006 eV (0.5%), and more held layers by 0.04 eV (3.5%), where the percentages are of those energies' mean size. The film is taken to be this form of the crystal, though it may grow in another, or be amorphous.", "method": "Plane-wave PAW DFT in our DFT code. rev-vdW-DF2 made the structures and vibrations, from starts that learned potentials proposed, and r²SCAN+rVV10, optB88-vdW and RPBE are single points on those structures. optB88-vdW is close kin to rev-vdW-DF2, so their agreement shows little, and RPBE has no dispersion, so it binds large fragments too weakly. A star marks what is adsorbed. Each fragment is alone in its cell on a clean face, where a film that grows is crowded and rough. Energies are electronic, with no zero-point energy unless they say so. The slab is Ti24Si48, with its lowest 30 atoms held, in a cell of 1.36 nm² by 22.5 Å, with a dipole correction. Its k-mesh is 2×2 shifted for structures and 3×3 for energies, which are extrapolated from a Gaussian smearing of 0.2 eV. Each energy had a search for lower electronic states. rev-vdW-DF2's also tested for a magnet, and the other methods have spin only where it found one. Wavenumbers are with the slab held still, so by the reduced mass the stretch of a bond to one of its atoms is too low, by up to about half where that atom is much the lighter. Reactants and products are each at their lowest found, and apart, from runs that aren't among those timed here. Free molecules and solids were relaxed in rev-vdW-DF2 too, in cells and meshes of their own, and each method has one cutoff for them and the slab. Atoms count as bonded within 1.22 times the sum of their covalent radii plus 0.1 Å, and hollows of different stacking aren't told apart.", "search": "The learned potential PET-MAD began 18 scans and 40 guesses with the bonds half made, and refined the lowest, which it also tried at 24 other places. Another learned potential climbed from 32 copies of the lowest tops. DFT tried 4 of the lowest paths, and a lower one may exist. Moves between sites and conformers are taken to be faster than the step. One calculator jumped between all these structures, which is the likely cause of any warning on its trajectory's energy.", "known_errors": ["Against 15 barriers of small molecules on Ru, Rh, Ir and NiAl, derived from measurements (three are those of functionals that match molecular beams, one of them RPBE), the mean absolute error was 0.41 eV (46% of the mean size) in rev-vdW-DF2, 0.50 (55%) in r²SCAN+rVV10, 0.35 (39%) in optB88-vdW and 0.16 (18%) in RPBE. On average rev-vdW-DF2 put the 7 from the gas 0.56 eV (77%) too low, the 5 splittings on the surface 0.29 eV (31%) too low and the 3 recombinations 0.28 eV (22%) too high. In rev-vdW-DF2, 29 differences between them of over 0.2 eV (0.87 on average) were 58% off, and 86% had the right sign. So rev-vdW-DF2 missed our pass mark (0.2 eV and 25%, with differences under 50% off and 85% right in sign). RPBE met it. Trends between faces are barely tested. No measured case had a halogen, a precursor or a large ligand, or was on Mo or a silicide.", "A random 162 steps were searched again on PET-MAD alone, about three times as hard and from another seed. In rev-vdW-DF2 its top was over 0.1 eV lower (about 14% of a typical barrier) in 24, and that much higher in 11. Only 10 of the lower ones were converged saddles that lead to the products, and those were at most 0.5 eV lower.", "As a test of the program alone, VASP made r²SCAN+rVV10 single points on the same structures for 1099 steps of smaller fragments without spin. Its barriers differed from our DFT code's by a mean 0.004 eV (0.6% of their mean size), and by at most 0.03."], "outcome": "The top is a saddle that was converged on DFT's forces, with a negative curvature along its mode. DFT relaxations from its two sides gave the structures before and after it. Those could stop at 0.05 eV/Å, so either may be a shelf and no true minimum.", "top_above_the_reactants_eV": {"rev-vdW-DF2": 0.92, "r²SCAN+rVV10": 0.96, "optB88-vdW": 0.95, "RPBE": 1.02, "range": "0.10 eV, 10% of their mean size (0.04 eV without RPBE)"}, "top_above_the_free_molecule_eV": {"rev-vdW-DF2": 0.23, "r²SCAN+rVV10": 0.19, "optB88-vdW": 0.26, "RPBE": 0.79, "range": "0.60 eV, 163% of their mean size (0.07 eV without RPBE)", "signs": "agree"}, "reaction_energy_eV": {"rev-vdW-DF2": -0.34, "r²SCAN+rVV10": -0.38, "optB88-vdW": -0.34, "RPBE": -0.21, "range": "0.17 eV, 54% of their mean size (0.04 eV without RPBE)", "signs": "agree"}, "rates": {"about": "By transition-state theory, at kT/h over the highest in free energy of the top and the two sides, with no tunnelling, diffusion or count of equivalent paths. Where two fragments meet, a constant is per site, and is to be multiplied by both coverages. The adsorbate's atoms vibrate harmonically on a rigid slab, with imaginary modes and those under 50 cm⁻¹ raised to that, which understates the entropy of what is loosely bound.", "°C": [200, 300, 400], "forward": {"rev-vdW-DF2_zero_point_change_to_the_top_eV": -0.18, "rev-vdW-DF2_prefactor_over_the_top_at_300_°C_per_s": "1.9e+12", "log10_rate_constant_per_s": {"rev-vdW-DF2": [4.4, 5.7, 6.7], "r²SCAN+rVV10": [3.9, 5.4, 6.4], "optB88-vdW": [4.0, 5.5, 6.5], "RPBE": [3.2, 4.8, 5.9], "range": [1.2, 0.9, 0.8], "range_without_RPBE": [0.5, 0.3, 0.3]}}, "backward": {"rev-vdW-DF2_zero_point_change_to_the_top_eV": -0.04, "rev-vdW-DF2_prefactor_over_the_top_at_300_°C_per_s": "7.6e+12", "log10_rate_constant_per_s": {"rev-vdW-DF2": [-0.2, 2.1, 3.8], "r²SCAN+rVV10": [-1.0, 1.5, 3.2], "optB88-vdW": [-0.4, 1.9, 3.6], "RPBE": [0.1, 2.3, 3.9], "range": [1.1, 0.8, 0.7], "range_without_RPBE": [0.8, 0.6, 0.6]}}, "from_the_gas": {"about": "Of an ideal gas that is trapped at every collision, and then either leaves or takes this step, on 15 sites a nm².", "collisions_per_site_and_s_at_10_Pa": [20000.0, 18000.0, 16000.0], "log10_chance_per_collision": {"rev-vdW-DF2": [-5.2, -4.9, -4.6], "r²SCAN+rVV10": [-4.8, -4.5, -4.3], "optB88-vdW": [-5.6, -5.2, -4.9], "RPBE": [-11.2, -9.8, -8.8], "range": [6.4, 5.3, 4.5], "range_without_RPBE": [0.8, 0.7, 0.6]}}}, "in_rev-vdW-DF2": {"apart": {"NH3*": "N to 1 Ti", "H*": "H to 1 Si and 1 Ti", "NH2*": "N to 1 Si and 1 Ti"}, "along_the_path": {"before": {"eV_against_the_top_on_the_structures_mesh": -0.76, "parting_N1–H3_Å": 1.03, "bonded": "N to 1 Si"}, "top": {"eV_against_the_top_on_the_structures_mesh": 0.0, "parting_N1–H3_Å": 1.39, "bonded": "N to 1 Si and 1 Ti; H to 1 Si and 1 Ti"}, "after": {"eV_against_the_top_on_the_structures_mesh": -0.91, "parting_N1–H3_Å": 2.62, "bonded": "N to 1 Si and 1 Ti; H to 1 Si and 1 Ti"}}, "at_the_top": {"bonds_to_the_slab_Å": {"N1–Si(s)": [1.91], "N1–Ti(s)": [2.57], "H3–Si(s)": [1.86], "H3–Ti(s)": [2.02]}, "own_bonds_Å": {"N1–H2": 1.03, "N1–H4": 1.03}, "bader_charge_e": -0.51, "bader_charges_e": {"N1": -1.3, "H2": 0.39, "H3": 0.03, "H4": 0.38}, "work_function_eV": {"clean": 4.68, "with_it": 4.22}, "d_band_centre_of_the_bonded_atoms_when_clean_eV": 1.13, "largest_move_of_a_slab_atom_Å": 0.12, "wavenumbers_cm-1": "1217i 179 278 455 560 731 795 1022 1328 1493 3296 3402", "structure_Å": "N1 0.00 0.00 1.10; H2 0.40 0.77 1.65; H3 -1.36 0.13 0.82; H4 -0.16 -0.81 1.72; Ti(s) -1.12 1.03 -0.97; Si(s) 0.85 -0.51 -0.52; Si(s) -2.82 -0.65 -0.02"}}, "notes": ["No barrier was sought between the gas and its adsorbed state."], "run_times": ["a search for a fragment's poses with the learned potential PET-MAD (76 atoms): 162 s on 16 vCPUs (AMD EPYC).", "a search for a step's saddles with the learned potential PET-MAD (76 atoms): 715 s on 16 vCPUs (AMD EPYC).", "rev-vdW-DF2 search for a saddle and its ends in our DFT code, with the learned potential PET-MAD choosing the steps, 2 runs (76 atoms): 434 to 606 s each on 16 vCPUs (AMD EPYC).", "rev-vdW-DF2 relaxation of a slab in our DFT code (72 atoms): 25 s on 16 vCPUs (AMD EPYC).", "rev-vdW-DF2 single point on a slab in our DFT code, with a search for lower electronic states, 3 runs (72 to 76 atoms): 15 to 279 s each on 16 vCPUs (AMD EPYC).", "r²SCAN+rVV10 single point on a slab in our DFT code, with a search for lower electronic states, 2 runs (72 to 76 atoms): 68 to 119 s each on 16 vCPUs (AMD EPYC).", "optB88-vdW single point on a slab in our DFT code, with a search for lower electronic states, 2 runs (72 to 76 atoms): 23 to 45 s each on 16 vCPUs (AMD EPYC).", "RPBE single point on a slab in our DFT code, with a search for lower electronic states, 2 runs (72 to 76 atoms): 31 to 92 s each on 16 vCPUs (AMD EPYC, Intel Xeon).", "searches for saddles and their ends with a learned potential, and not DFT (76 atoms): 15 s on one shared H100.", "rev-vdW-DF2 force constants of an adsorbate by finite differences in our DFT code (76 atoms): 327 s on 16 vCPUs (AMD EPYC)."]}